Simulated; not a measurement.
{"formula": "CmOBr", "space_group": "P4/nmm", "property": "band gap", "method": {"name": "HSE06, without phonons or spin–orbit coupling, but for the values that name the coupling", "program": "dft", "known_error": "We have no test on such magnets, and in our tests on four magnetic dioxides of actinides HSE06 missed the measured gap by 0.3 eV on average."}, "notes": ["That is with the moments along c, and is only an estimate, since a magnet's band edges may be other states in the two methods.", "The remaining notes are on the crystal's structure and ground state.", "Nearly all the compounds of Cm from which the hull is built are copies of like elements' compounds, so a missing competing phase is likelier than usual.", "r²SCAN+rVV10 can choose the wrong magnetic order, or give one to a crystal that really has none."], "caution": "The crystal's structure or ground state is in some doubt; see the notes after the results.", "structure": {"origin_choice": 2, "cell": {"a": 3.953, "c": 7.832}, "sites": [["Cm", "2c", 0.25, 0.25, 0.1531], ["O", "2a", 0.75, 0.25, 0], ["Br", "2c", 0.25, 0.25, 0.6502]], "relaxed_in": "r²SCAN+rVV10", "starting_structure": "a guess, made by putting other elements into another crystal's structure, with its cell estimated from like compounds, by learned potentials and a fit to DFT's volumes"}, "values": {"band_gap_eV": 5.24, "gap_type": "indirect, but nearly direct", "valence_top_at": "A", "conduction_bottom_at": "Γ", "least_direct_gap_eV": 5.25, "least_direct_gap_at": "Γ", "band_gap_with_spin_orbit_eV": 4.92}, "ground_state": {"method": "r²SCAN+rVV10", "program": "dft", "energy_above_hull_meV_per_atom": 0, "band_gap_eV": 3.58, "band_gap_with_spin_orbit_eV": 3.26, "magnetic_order": "antiferromagnetic"}, "notes_on_the_results": {"notes": ["The gap with spin–orbit coupling is HSE06's, less the 0.32 eV that the coupling takes from the gap in r²SCAN+rVV10 on this structure.", "The remaining notes are on the crystal's structure and ground state.", "In rougher runs, whose k-points may differ, another magnetic order lies only 0.5 meV per Cm above the one that is given, and has a gap in r²SCAN+rVV10 that is about 0.5 eV wider."]}, "run_times": {"this_property": ["HSE06 single point with band energies (6 atoms, 75 k-points, bands at 8 k-points, spin-polarised): 2.0 min on 16 vCPUs (Intel Xeon)."]}}